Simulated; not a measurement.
{"film": "amorphous Ga–Zn oxide (Ga:Zn = 5:1)", "defect": "one H in an oxygen vacancy", "method": "Plane-wave PAW DFT in VASP 6.6.1, with the potentials In_d, Ga_d_GW, Zn, O and H, at 450 eV, in a periodic amorphous cell of about 72 metal atoms, made self-consistent at the one k-point (¼, ¼, ¼). Each run begins with a rough one in PBEsol, which in a charged cell gives a BRMIX warning, as it starts from neutral atoms. Every run is a single point at a structure that r²SCAN relaxed in our DFT code, in a cell that a learned potential had quenched. A defect's structure is a minimum from a search about one site. It needn't be the lowest there, nor its charge the stable one. The cell has one defect for about 100 O, and a uniform background cancels any charge. Its O are matched to the perfect film's by the least movement, which also names any vacant site, and a distance from the defect is from the nearest of that site and its H. r²SCAN and LAK are meta-GGAs, and HSE06 is a screened hybrid. A quadrupole coupling, as NMR sees it, is C_Q = eQV_zz/h, where V_zz is the largest principal value in size of the electric field gradient at the nucleus, with the atoms at rest and no spin. η is that tensor's asymmetry, from 0 to 1, and near 1 the sign of C_Q means little. Q is 2.85783 for ²H, −25.58 for ¹⁷O, 772 for ¹¹⁵In, 107 for ⁷¹Ga and 122 for ⁶⁷Zn, in mb (Pyykkö, Mol. Phys. 116, 1328, 2018), the last good to 8%. The cores are frozen, so their polarisation is left out. The atoms described are any H, any hydroxyl's O, the nearest metal to any H on metal and, where electrons are trapped, the nearby metal or pair of metals whose spheres gain most s electrons in r²SCAN. Beside an H, those must also match the metals that hold the electrons in our DFT code. If that leaves no O or no metal, the most changed one is added, which is that within 4 Å whose 1s level the defect moves most, up or down. In, Ga and Zn count as bonded to O within 2.65, 2.35 and 2.5 Å, and to H within 2.45, 2.2 and 2.25, and H to O within 1.3.", "film's_making": "The film is modelled by 8 cubic, periodic and stoichiometric cells of 174 atoms, with no surface and no hydrogen of their own. A learned potential cooled each from a melt, at 10 K/ps from 1,900 to 700 K, at no pressure. r²SCAN relaxed the cells to zero pressure, though a cube keeps a shear stress of about 1 GPa, and aged them: it put a vacancy (neutral, and +2) or a proton at each O, or a hydride beside each metal atom, relaxed, undid that and relaxed again, and kept any form that was over 0.04 eV lower with no O–O or metal–metal bond. A wider search can still find lower ones. A sputtered or ALD film isn't made so, and its structure may differ.", "known_errors": "Against PySCF's r²SCAN with all electrons in 11 small molecules, the gradients at In, Ga and Zn were on average 10 to 12% too small with the usual potentials, and 2 to 4% with semicore ones, which free the next s and p shells. With either they were about 4% too small at O, and 3% too large at H. In four cells of amorphous InGaZnO₄, semicore potentials raised In's by 10%, Ga's by 9% and Zn's by 4%. No value here is corrected for that. In five defects' cells with the usual potentials, a cutoff of 600 eV or four k-points moved an element's in r²SCAN by under 1% on average. No larger cell was tried, and no second code has repeated a film.", "lab_check": "Against seven measured couplings of Zn, Ga and O in crystalline oxides and hydroxides, r²SCAN's median miss was 20%, which misses our bar of 15%, LAK's 20% and HSE06's 18%. r²SCAN's were 20 to 26% too small at three Ga, 43% at the one Zn, and up to 17% too large at three O. With semicore potentials, which we tried afterwards, its median miss was 18%. We found none at In or H, or in a film.", "series": "Quadrupole couplings: single H atoms in oxygen vacancies in amorphous Ga–Zn oxide (Ga:Zn = 5:1)", "cell": {"name": "cell 3, site 145", "atoms_with_no_defect": "Ga60 Zn12 O102", "side_Å": 12.83, "film's_density_g/cm³": 5.2}, "charge": "+1", "hydrogen_is": "H on metal", "metals_about_the_vacant_site_in_the_perfect_film": "Ga3", "atoms_within_4_Å_of_the_defect_or_described_below,_by_their_numbers_in_this_cell,_xyz_in_Å": "the vacant site: 0.20 0.18 -0.06; H 173: 0.00 0.00 0.00; Ga 59: 0.05 -0.91 -1.26; Ga 10: 1.87 1.03 -0.65; O 114: 1.95 -0.59 -1.60; O 164: -2.09 -0.13 1.34; O 109: 1.83 1.64 1.12; O 95: 0.75 2.19 -1.61; O 72: 1.99 -1.01 1.53; O 94: -1.18 -0.42 -2.48; O 121: -1.02 2.51 1.08; Ga 3: -1.32 1.13 2.36; Ga 41: 1.83 0.42 2.53; O 152: 0.04 -2.75 -1.47; Zn 71: -1.69 1.40 -2.45; O 142: -0.93 -2.88 1.35; Ga 36: -0.36 3.43 -0.60; O 76: 0.18 0.76 3.41; Ga 26: -2.17 -1.78 2.16; Zn 63: -3.70 -0.02 0.20; Ga 15: -1.17 -3.59 -0.33; O 138: 3.60 1.67 -0.96; Ga 12: 2.93 -2.19 -1.61; O 135: -1.98 3.12 -1.61", "about_this_form": ["The film doesn't go back once this defect is undone, so its changes include a lasting rearrangement."], "nuclei": [{"nucleus": "²H of atom 173", "is": "an H on metal", "neighbours_(and_how_many_O_each_metal_has)": "Ga at 1.55 Å (3 O); nearest O at 2.48 and 2.59 Å", "C_Q_MHz": {"r²SCAN": 0.075, "LAK": 0.078, "HSE06": 0.075}, "η": {"r²SCAN": 0.17, "LAK": 0.17, "HSE06": 0.18}}, {"nucleus": "¹⁷O of atom 94", "is": "the most changed O within 4 Å", "neighbours_(and_how_many_O_each_metal_has)": "Ga at 1.81 Å (3 O), Zn at 1.89 Å (4 O), Ga at 2.00 Å (5 O)", "from_the_defect_Å": 2.78, "in_the_perfect_film": "Ga at 1.80 Å (4 O), Ga at 1.86 Å (4 O), Zn at 1.99 Å (4 O)", "moved_from_there_Å": 0.77, "in_the_perfect_film_in_r²SCAN": {"C_Q_MHz": 4.97, "η": 0.61}, "C_Q_MHz": {"r²SCAN": 3.65, "LAK": 3.3, "HSE06": 3.86}, "η": {"r²SCAN": 0.65, "LAK": 0.68, "HSE06": 0.66}}, {"nucleus": "⁷¹Ga of atom 59", "is": "the nearest metal to an H on metal", "neighbours": "O at 1.81, 1.85 and 1.95 Å; H at 1.55 Å; nearest metal Ga at 2.73 Å", "from_the_defect_Å": 1.55, "in_the_perfect_film": "O at 1.80, 1.82, 1.85 and 1.90 Å; nearest metal Ga at 2.72 Å", "moved_from_there_Å": 0.35, "in_the_perfect_film_in_r²SCAN": {"C_Q_MHz": 17.7, "η": 0.61}, "C_Q_MHz": {"r²SCAN": 31.0, "LAK": 31.0, "HSE06": 32.0}, "η": {"r²SCAN": 0.83, "LAK": 0.82, "HSE06": 0.82}}], "other_atoms_within_4_Å": {"columns": "the atom (and its neighbours), its distance from the defect in Å, C_Q in MHz in the perfect film in r²SCAN, the same here in r²SCAN, LAK and HSE06, and η here in r²SCAN", "rows": ["Ga 10 (4 O, was 5 O) 1.96 13.8 12.8 12.9 13.2 0.88", "O 114 (Ga3) 2.45 5.22 5.50 5.13 5.66 0.78", "O 164 (Ga2Zn, was Ga2Zn2) 2.49 -3.32 4.94 4.62 5.11 0.43", "O 109 (Ga3) 2.49 4.15 5.46 5.18 5.62 0.55", "O 95 (Ga3) 2.60 4.54 4.22 3.95 4.40 0.42", "O 72 (Ga2) 2.68 5.39 -5.13 -4.69 -5.40 0.62", "O 121 (Ga3) 2.87 5.68 5.93 5.61 6.13 0.57", "Ga 3 (4 O) 2.93 11.7 -17.9 -18.0 -18.5 0.79", "Ga 41 (4 O) 3.07 -25.0 -26.0 -26.0 -27.4 0.32", "O 152 (Ga3) 3.12 6.49 6.17 5.81 6.36 0.33", "Zn 71 (4 O) 3.28 -13.5 33.6 34.1 -34.6 0.97", "O 142 (Ga2Zn) 3.32 4.68 5.35 5.00 5.51 0.47", "Ga 36 (5 O) 3.34 18.0 -17.6 -17.9 -18.1 0.84", "O 76 (Ga3Zn, was Ga3) 3.50 5.49 3.94 3.73 4.08 0.53", "Ga 26 (5 O) 3.54 23.7 26.0 26.1 26.6 0.40", "Zn 63 (4 O, was 5 O) 3.71 -19.7 -14.3 -14.6 -15.0 0.34", "Ga 15 (4 O) 3.79 24.7 23.0 22.7 23.6 0.26", "O 138 (Ga3) 3.82 5.67 5.99 5.57 6.21 0.30", "Ga 12 (4 O) 3.94 -10.7 -10.7 -10.7 -11.2 0.84", "O 135 (Ga2Zn2) 3.97 -3.43 2.64 2.58 2.67 0.93"]}, "run_times": ["r²SCAN ground state, with core levels and field gradients, in VASP, 2 runs (174 atoms): 633 to 674 s each on 16 vCPUs (AMD EPYC, Intel Xeon).", "LAK ground state, with core levels and field gradients, in VASP (174 atoms): 732 s on 16 vCPUs (AMD EPYC).", "HSE06 ground state, with core levels and field gradients, in VASP (174 atoms): 2,904 s on 16 vCPUs (Intel Xeon)."]}